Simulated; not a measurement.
{"series": "infrared bands: on hydroxylated α-Al₂O₃(0001), with 15.3 bridging OH per nm²: SiMe₃L binds at O–H and loses L as HL", "what_changes": "the ligand L", "about": "These values are gathered from the members' own records, and the series may have further members that aren't given here. A pair of members is compared in the methods that have both. The methods disagree on it if two put it in opposite orders, each by more than any stated margin, and it's otherwise too close to tell if one is within that margin. Signs are counted likewise. A percentage is null where the mean size is within the margin. Agreement between methods doesn't show that they're right.", "quantities": [{"quantity": "the harmonic wavenumber of the mean O–H stretch of weakly hydrogen-bonded OH on two A, after the step, in cm⁻¹", "methods_and_checks": ["Plane-wave PAW DFT on slabs in VASP 6.6.1, with each method's force constants at its own minimum, for the atoms around the named group alone. In the quantity's name, M stands for an added group's central atom, A for one of the face's own atoms other than C, N, O or a chalcogen, and Hal for a halogen. A mean is over r²SCAN+rVV10's modes of that motion, by our code's assignment, whatever their phase or intensity, so neither it nor a highest mode need be where a member's band peaks. The other methods' modes are matched to those. Anharmonicity, which these values lack, lowers a stretch of H by about 4%, or more if it's hydrogen-bonded. Against 27 measured bands of groups on oxides and nitrides, mostly as powders or films, r²SCAN+rVV10's wavenumbers (with anharmonicity for stretches of H, and otherwise harmonic) are a median 1.5% off, or 27 cm⁻¹, with 11 too high. 25 are within 6%, and the worst is 9% off. Of 24 differences of 20 cm⁻¹ or more between like bands, 19 have the right sign, and their median error is 60%. 2 more measured bands couldn't be matched with a calculated one. 1 hadn't finished, and couldn't turn the verdict. That missed our marks, which were a median of 2.5%, nine in ten within 6%, four signs in five, and differences to 50%."], "members": [{"member": "Cl", "note": "Here it's the mean O–H stretch of weakly hydrogen-bonded OH on two Al.", "r²SCAN+rVV10": 3846.0, "rev-vdW-DF2": 3710.0, "PBEsol": 3688.0, "HSE06-D3(BJ)": 3913.0}, {"member": "NMe₂", "note": "Here it's the mean O–H stretch of weakly hydrogen-bonded OH on two Al.", "r²SCAN+rVV10": 3865.0, "rev-vdW-DF2": 3729.0, "PBEsol": 3717.0}], "agreement": {"margin": 10.0, "all methods": {"on_each_member's_sign": {"agree": 2, "disagree": 0}, "on_each_pair's_order": {"agree": 1, "disagree": 0}}, "rev-vdW-DF2 against r²SCAN+rVV10": {"on_each_member's_sign": {"agree": 2, "disagree": 0}, "on_each_pair's_order": {"agree": 1, "disagree": 0}, "mean_difference": -136.0, "mean_absolute_difference_as_percent_of_the_mean_size": 3.5, "mean_absolute_difference_in_changes_between_members_as_percent_of_their_mean_size": 0.0}, "PBEsol against r²SCAN+rVV10": {"on_each_member's_sign": {"agree": 2, "disagree": 0}, "on_each_pair's_order": {"agree": 1, "disagree": 0}, "mean_difference": -153.0, "mean_absolute_difference_as_percent_of_the_mean_size": 4.0, "mean_absolute_difference_in_changes_between_members_as_percent_of_their_mean_size": 52.6}}}, {"quantity": "the harmonic wavenumber of the mean C–H stretch of CH₃ on M, after the step, in cm⁻¹", "methods_and_checks": ["Plane-wave PAW DFT on slabs in VASP 6.6.1, with each method's force constants at its own minimum, for the atoms around the named group alone. In the quantity's name, M stands for an added group's central atom, A for one of the face's own atoms other than C, N, O or a chalcogen, and Hal for a halogen. A mean is over r²SCAN+rVV10's modes of that motion, by our code's assignment, whatever their phase or intensity, so neither it nor a highest mode need be where a member's band peaks. The other methods' modes are matched to those. Anharmonicity, which these values lack, lowers a stretch of H by about 4%, or more if it's hydrogen-bonded. Against 27 measured bands of groups on oxides and nitrides, mostly as powders or films, r²SCAN+rVV10's wavenumbers (with anharmonicity for stretches of H, and otherwise harmonic) are a median 1.5% off, or 27 cm⁻¹, with 11 too high. 25 are within 6%, and the worst is 9% off. Of 24 differences of 20 cm⁻¹ or more between like bands, 19 have the right sign, and their median error is 60%. 2 more measured bands couldn't be matched with a calculated one. 1 hadn't finished, and couldn't turn the verdict. That missed our marks, which were a median of 2.5%, nine in ten within 6%, four signs in five, and differences to 50%."], "members": [{"member": "Cl", "note": "Here it's the mean C–H stretch of CH₃ on Si.", "r²SCAN+rVV10": 3062.0, "rev-vdW-DF2": 2979.0, "PBEsol": 3001.0, "HSE06-D3(BJ)": 3094.0}, {"member": "NMe₂", "note": "Here it's the mean C–H stretch of CH₃ on Si.", "r²SCAN+rVV10": 3060.0, "rev-vdW-DF2": 2978.0, "PBEsol": 3000.0}], "agreement": {"margin": 10.0, "all methods": {"on_each_member's_sign": {"agree": 2, "disagree": 0}, "on_each_pair's_order": {"agree": 0, "disagree": 0, "too_close_to_tell": 1}}, "rev-vdW-DF2 against r²SCAN+rVV10": {"on_each_member's_sign": {"agree": 2, "disagree": 0}, "on_each_pair's_order": {"agree": 0, "disagree": 0, "too_close_to_tell": 1}, "mean_difference": -82.5, "mean_absolute_difference_as_percent_of_the_mean_size": 2.7, "mean_absolute_difference_in_changes_between_members_as_percent_of_their_mean_size": null}, "PBEsol against r²SCAN+rVV10": {"on_each_member's_sign": {"agree": 2, "disagree": 0}, "on_each_pair's_order": {"agree": 0, "disagree": 0, "too_close_to_tell": 1}, "mean_difference": -60.5, "mean_absolute_difference_as_percent_of_the_mean_size": 2.0, "mean_absolute_difference_in_changes_between_members_as_percent_of_their_mean_size": null}}}, {"quantity": "the harmonic wavenumber of the highest heavy-atom stretch of CH₃ on M, after the step, in cm⁻¹", "methods_and_checks": ["Plane-wave PAW DFT on slabs in VASP 6.6.1, with each method's force constants at its own minimum, for the atoms around the named group alone. In the quantity's name, M stands for an added group's central atom, A for one of the face's own atoms other than C, N, O or a chalcogen, and Hal for a halogen. A mean is over r²SCAN+rVV10's modes of that motion, by our code's assignment, whatever their phase or intensity, so neither it nor a highest mode need be where a member's band peaks. The other methods' modes are matched to those. Anharmonicity, which these values lack, lowers a stretch of H by about 4%, or more if it's hydrogen-bonded. Against 27 measured bands of groups on oxides and nitrides, mostly as powders or films, r²SCAN+rVV10's wavenumbers (with anharmonicity for stretches of H, and otherwise harmonic) are a median 1.5% off, or 27 cm⁻¹, with 11 too high. 25 are within 6%, and the worst is 9% off. Of 24 differences of 20 cm⁻¹ or more between like bands, 19 have the right sign, and their median error is 60%. 2 more measured bands couldn't be matched with a calculated one. 1 hadn't finished, and couldn't turn the verdict. That missed our marks, which were a median of 2.5%, nine in ten within 6%, four signs in five, and differences to 50%."], "members": [{"member": "Cl", "note": "Here it's the highest heavy-atom stretch of CH₃ on Si.", "r²SCAN+rVV10": 672.0, "rev-vdW-DF2": 654.0, "PBEsol": 653.0, "HSE06-D3(BJ)": 678.0}, {"member": "NMe₂", "note": "Here it's the highest heavy-atom stretch of CH₃ on Si.", "r²SCAN+rVV10": 670.0, "rev-vdW-DF2": 655.0, "PBEsol": 653.0}], "agreement": {"margin": 10.0, "all methods": {"on_each_member's_sign": {"agree": 2, "disagree": 0}, "on_each_pair's_order": {"agree": 0, "disagree": 0, "too_close_to_tell": 1}}, "rev-vdW-DF2 against r²SCAN+rVV10": {"on_each_member's_sign": {"agree": 2, "disagree": 0}, "on_each_pair's_order": {"agree": 0, "disagree": 0, "too_close_to_tell": 1}, "mean_difference": -16.5, "mean_absolute_difference_as_percent_of_the_mean_size": 2.5, "mean_absolute_difference_in_changes_between_members_as_percent_of_their_mean_size": null}, "PBEsol against r²SCAN+rVV10": {"on_each_member's_sign": {"agree": 2, "disagree": 0}, "on_each_pair's_order": {"agree": 0, "disagree": 0, "too_close_to_tell": 1}, "mean_difference": -18.0, "mean_absolute_difference_as_percent_of_the_mean_size": 2.7, "mean_absolute_difference_in_changes_between_members_as_percent_of_their_mean_size": null}}}, {"quantity": "the harmonic wavenumber of the mean umbrella of CH₃ on M, after the step, in cm⁻¹", "methods_and_checks": ["Plane-wave PAW DFT on slabs in VASP 6.6.1, with each method's force constants at its own minimum, for the atoms around the named group alone. In the quantity's name, M stands for an added group's central atom, A for one of the face's own atoms other than C, N, O or a chalcogen, and Hal for a halogen. A mean is over r²SCAN+rVV10's modes of that motion, by our code's assignment, whatever their phase or intensity, so neither it nor a highest mode need be where a member's band peaks. The other methods' modes are matched to those. Anharmonicity, which these values lack, lowers a stretch of H by about 4%, or more if it's hydrogen-bonded. Against 27 measured bands of groups on oxides and nitrides, mostly as powders or films, r²SCAN+rVV10's wavenumbers (with anharmonicity for stretches of H, and otherwise harmonic) are a median 1.5% off, or 27 cm⁻¹, with 11 too high. 25 are within 6%, and the worst is 9% off. Of 24 differences of 20 cm⁻¹ or more between like bands, 19 have the right sign, and their median error is 60%. 2 more measured bands couldn't be matched with a calculated one. 1 hadn't finished, and couldn't turn the verdict. That missed our marks, which were a median of 2.5%, nine in ten within 6%, four signs in five, and differences to 50%."], "members": [{"member": "Cl", "note": "Here it's the mean umbrella of CH₃ on Si.", "r²SCAN+rVV10": 1247.0, "rev-vdW-DF2": 1218.0, "PBEsol": 1187.0, "HSE06-D3(BJ)": 1255.0}, {"member": "NMe₂", "note": "Here it's the mean umbrella of CH₃ on Si.", "r²SCAN+rVV10": 1242.0, "rev-vdW-DF2": 1214.0, "PBEsol": 1184.0}], "agreement": {"margin": 10.0, "all methods": {"on_each_member's_sign": {"agree": 2, "disagree": 0}, "on_each_pair's_order": {"agree": 0, "disagree": 0, "too_close_to_tell": 1}}, "rev-vdW-DF2 against r²SCAN+rVV10": {"on_each_member's_sign": {"agree": 2, "disagree": 0}, "on_each_pair's_order": {"agree": 0, "disagree": 0, "too_close_to_tell": 1}, "mean_difference": -28.5, "mean_absolute_difference_as_percent_of_the_mean_size": 2.3, "mean_absolute_difference_in_changes_between_members_as_percent_of_their_mean_size": null}, "PBEsol against r²SCAN+rVV10": {"on_each_member's_sign": {"agree": 2, "disagree": 0}, "on_each_pair's_order": {"agree": 0, "disagree": 0, "too_close_to_tell": 1}, "mean_difference": -59.0, "mean_absolute_difference_as_percent_of_the_mean_size": 4.7, "mean_absolute_difference_in_changes_between_members_as_percent_of_their_mean_size": null}}}]}